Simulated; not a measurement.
{"formula": "C15H16AgN3O3S", "space_group": "P-1", "property": "band gap", "method": {"name": "HSE06, without phonons or spin–orbit coupling, but for the values that name the coupling", "program": "dft", "known_error": "In our tests on 80 compounds of Cu or Ag, HSE06 missed the measured gap by 0.35 eV on average, and was usually too narrow."}, "notes": ["HSE06's band edges were sought on its k-mesh, at points where the ground state's bands lie at or near their edges, and where its own levels pointed to a narrower gap. So a place that symmetry doesn't fix is usually taken from those bands, and is only rough.", "Coordinates of k are in the reciprocal axes of the conventional cell."], "values": {"band_gap_eV": 3.7, "gap_type": "indirect", "valence_top_at": "near k = (0.39, 0.2, 0.48)", "conduction_bottom_at": "near k = (0.3, −0.36, 0.16)", "least_direct_gap_eV": 3.73, "least_direct_gap_at": "zone-boundary point k = (0.5, 0.5, 0.5)", "band_gap_with_spin_orbit_eV": 3.69}, "structure": {"cell": {"a": 7.528, "b": 9.807, "c": 11.405, "alpha": 73.64, "beta": 75.05, "gamma": 74.55}, "sites": [["Ag", "2i", 0.1255, 0.4897, 0.0824], ["C", "2i", 0.0266, 0.2486, 0.827], ["C", "2i", 0.1262, 0.0987, 0.8085], ["C", "2i", 0.1592, 0.7571, 0.5368], ["C", "2i", 0.1682, 0.8305, 0.6218], ["C", "2i", 0.223, 0.6061, 0.5572], ["C", "2i", 0.2393, 0.7559, 0.7284], ["C", "2i", 0.2434, 0.1555, 0.1568], ["C", "2i", 0.2682, 0.3987, 0.4601], ["C", "2i", 0.273, 0.2548, 0.3109], ["C", "2i", 0.2928, 0.5289, 0.6649], ["C", "2i", 0.2999, 0.6053, 0.749], ["C", "2i", 0.3236, 0.0171, 0.2148], ["C", "2i", 0.3562, 0.1179, 0.375], ["C", "2i", 0.3823, -0.001, 0.3255], ["C", "2i", 0.4837, 0.3352, 0.8732], ["O", "2i", 0.0564, 0.2894, 0.915], ["O", "2i", 0.0823, 0.6744, 0.2448], ["O", "2i", 0.3361, 0.3001, 0.5394], ["N", "2i", 0.2108, 0.542, 0.4661], ["N", "2i", 0.2203, 0.2726, 0.2023], ["N", "2i", 0.2381, 0.3809, 0.3509], ["H", "2i", 0.0218, 0.0347, 0.8195], ["H", "2i", 0.1042, 0.8154, 0.4532], ["H", "2i", 0.1199, 0.9475, 0.6045], ["H", "2i", 0.1519, 0.6115, 0.3941], ["H", "2i", 0.2069, 0.1086, 0.7132], ["H", "2i", 0.2192, 0.0433, 0.8743], ["H", "2i", 0.1755, 0.4727, 0.2943], ["H", "2i", 0.1933, 0.1766, 0.0709], ["H", "2i", 0.2474, 0.8129, 0.795], ["H", "2i", 0.3388, 0.9261, 0.1743], ["H", "2i", 0.3396, 0.4127, 0.68], ["H", "2i", 0.3726, 0.2828, 0.874], ["H", "2i", 0.3979, 0.1092, 0.4609], ["H", "2i", 0.4475, 0.8924, 0.3736], ["H", "2i", 0.4062, 0.6671, 0.21], ["H", "2i", 0.4534, 0.7178, 0.0449], ["S", "2i", 0.3872, 0.5197, 0.8872]], "relaxed_in": "r²SCAN+rVV10", "starting_structure": "a measured one from the Crystallography Open Database"}, "ground_state": {"method": "r²SCAN+rVV10", "program": "dft", "energy_above_hull_meV_per_atom": 181, "band_gap_eV": 2.9, "magnetic_order": "none"}, "notes_on_the_results": {"notes": ["At their nearest, the two edges' k-points lie 0.29 Å⁻¹ apart.", "The gap with spin–orbit coupling is HSE06's, less the 0.01 eV that the coupling takes from the gap in r²SCAN on this structure."]}, "run_times": {"this_property": ["HSE06 single point with band energies (78 atoms, 12 k-points, bands at 9 k-points): 55 s on 32 vCPUs (AMD EPYC).", "r²SCAN single point, 2 runs (78 atoms): 11 s (12 k-points) and 26 s (60 k-points) on 16 vCPUs (AMD EPYC).", "r²SCAN single point with band energies, 3 runs (78 atoms, 12 k-points): from 15 s (bands at 15 k-points) to 46 s (bands at 96 k-points) on 16 vCPUs (AMD EPYC), summing to 86 s.", "r²SCAN+SOC single point with band energies (78 atoms, 12 k-points, with a search for the band edges over many further k-points): 48 s on 16 vCPUs (AMD EPYC).", "Together these used 75 vCPU-minutes.", "Of these, the runs added for a study of the band edges with spin–orbit coupling (methods run: r²SCAN, r²SCAN+SOC) used 46 vCPU-minutes.", "A calculation may also rest on runs that weren't added for it."]}}